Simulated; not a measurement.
{"formula": "Mg4Au2In", "space_group": "R-3m", "property": "Mössbauer parameters", "of": {"nucleus": "197Au"}, "method": {"name": "r²SCAN", "program": "dft", "known_error": "Those of linear gold(I) were 11 to 38% too small, and those of square-planar gold(III) up to 1.9 mm/s off, most of all where the measured one is near zero."}, "notes": ["Spin–orbit coupling is left out, which can move the gradients at and beside Au and In. In our tests it moved some heavy elements' by next to nothing, and Bi's in Bi₂Se₃ by over half.", "The line was fitted to shifts from −1.47 to +2.45 mm/s, so one outside that range may be further off."], "structure": {"cell": {"a": 4.657, "c": 22.622}, "sites": [["Mg", "6c", 0, 0, 0.1317], ["Mg", "6c", 0, 0, 0.3888], ["Au", "6c", 0, 0, 0.2513], ["In", "3a", 0, 0, 0]], "relaxed_in": "r²SCAN", "starting_structure": "a calculated one from the Alexandria database"}, "values": {"sites": {"Au": {"isomer_shift_mm_per_s": null, "quadrupole_splitting_mm_per_s": 0.16, "Vzz_1e21_V_per_m2": 1.48, "asymmetry": 0, "Vzz_axis": "along c (towards a neighbouring Mg)"}}}, "ground_state": {"method": "r²SCAN", "program": "dft", "energy_above_hull_meV_per_atom": 34, "magnetic_order": "none"}, "notes_on_the_results": {"notes": ["The parameters are for atoms at rest. Velocities are for the γ ray of 77.3 keV. The splitting has the sign of eQVzz, for the ground level's tabulated quadrupole moment Q of +547 mb (Stone, IAEA, INDC(NDS)-0833, 2021).", "At Au the isomer shift comes out as +5.26 mm/s.", "At Au, a coarser mesh of k-points changes the quadrupole splitting by 0.02 mm/s.", "By Löwdin's projections in the DFT code, Au's d orbitals hold 9.80 electrons, and dxy + dx²−y² − (dxz + dyz)/2 − dz² is −0.01, with z along the axis of Vzz. These counts move charge from anions to cations, so they compare only between sites with like neighbours, and to about 0.03 electron. A positive imbalance makes Vzz more positive, but uneven p orbitals, which aren't counted, often outweigh it.", "The isomer shift is against a source in Pt, from the density at the nucleus by a straight line that is fitted to the measured shifts of 12 sites. It misses those by nearly a fifth of their range, so the shift isn't given as a value."]}, "run_times": {"this_property": ["r²SCAN single point with electric field gradients (7 atoms, 2,916 k-points): 81 s on 4 vCPUs (Intel Xeon).", "r²SCAN single point with electric field gradients on a coarser k-mesh as a check (7 atoms, 1,372 k-points): 32 s on 4 vCPUs (Intel Xeon).", "r²SCAN single point (7 atoms, 784 k-points): 16 s on 4 vCPUs (AMD EPYC).", "Together these used 8.6 vCPU-minutes."]}}